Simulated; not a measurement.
{"formula": "Sc4In5Ga2", "space_group": "P2/m", "property": "electric field gradients and quadrupole couplings", "method": {"name": "r²SCAN", "program": "dft", "known_error": "In our tests on 74 crystals, none a known magnet or with a U, 83 quadrupole couplings lay typically 10% from the measured ones, but small ones can be far off, and in four salts with nearly degenerate d orbitals Fe's Mössbauer splittings were mostly 1.6 to 3 times too large."}, "notes": ["The gradients are for atoms at rest. Vzz is the tensor's principal value of largest size. A coupling is the size of eQVzz/h, for the isotope's tabulated quadrupole moment Q (Stone, IAEA, INDC(NDS)-0833, 2021). A site's number counts its element's sites in the structure's order.", "Spin–orbit coupling is left out, which can move the gradients at and beside In. In our tests it moved some heavy elements' by next to nothing, and Bi's in Bi₂Se₃ by over half.", "The gradients are those of the magnetic state, whose order, uneven filling of the orbitals or slight distortion can give a site a gradient or an asymmetry that the structure's symmetry forbids. Where it makes a site's atoms differ, the largest is given. An NQR line leaves out the hyperfine field of that order, which would split it."], "caution": "Some of these results are doubtful; see the notes after them.", "values": {"sites": {"Sc1": {"Vzz_1e21_V_per_m2": -2.39, "asymmetry": 0.56, "isotope": "45Sc", "quadrupole_coupling_size_MHz": 12.7, "highest_NQR_line_MHz": 2.63}, "Sc2": {"Vzz_1e21_V_per_m2": 1.72, "asymmetry": 0.99, "isotope": "45Sc", "quadrupole_coupling_size_MHz": 9.13, "highest_NQR_line_MHz": 1.75}, "In1": {"Vzz_1e21_V_per_m2": -14.2, "asymmetry": 0.42, "isotope": "115In", "quadrupole_coupling_size_MHz": 266, "highest_NQR_line_MHz": 43.7}, "In2": {"Vzz_1e21_V_per_m2": -3.64, "asymmetry": 0.35, "isotope": "115In", "quadrupole_coupling_size_MHz": 67.9, "highest_NQR_line_MHz": 11.2}, "In3": {"Vzz_1e21_V_per_m2": -5.94, "asymmetry": 0.26, "isotope": "115In", "quadrupole_coupling_size_MHz": 111, "highest_NQR_line_MHz": 18.4}, "Ga": {"Vzz_1e21_V_per_m2": -2.44, "asymmetry": 0.55, "Vzz_axis": "along c", "isotope": "69Ga", "quadrupole_coupling_size_MHz": 10.1, "highest_NQR_line_MHz": 5.3}}}, "structure": {"cell": {"a": 7.574, "b": 3.282, "c": 9.49, "beta": 95.07}, "sites": [["Sc", "2m", 0.2507, 0, 0.5608], ["Sc", "2m", 0.3236, 0, 0.13], ["In", "1b", 0, 0.5, 0], ["In", "2n", 0.0507, 0.5, 0.3169], ["In", "2n", 0.327, 0.5, 0.8446], ["Ga", "2n", 0.431, 0.5, 0.3708]], "relaxed_in": "r²SCAN", "starting_structure": "a calculated one from the Alexandria database"}, "ground_state": {"method": "r²SCAN", "program": "dft", "energy_above_hull_meV_per_atom": 23, "magnetic_order": "antiferromagnetic"}, "notes_on_the_results": {"notes": ["By Löwdin's projections, Ga's p orbital along the axis of Vzz holds 0.83 electrons, and the two across it 0.81 each on average. These counts move charge from anions to cations, so they compare only between sites with like neighbours, and to about 0.03 electron. In our tests an imbalance of under 0.2 electron followed the gradient poorly.", "At Sc1, Sc2, In1, In2 and In3, a coarser mesh of k-points may change the gradient by up to a quarter, or by 0.04 × 10²¹ V/m² where it is small.", "Where the asymmetry is near 1, Vzz's sign and axis say little.", "The remaining notes are on the crystal's structure and ground state.", "DFT often gives a metal weak moments that the real one lacks, so this one's may not be real."]}, "run_times": {"this_property": ["r²SCAN single point with electric field gradients, 2 runs (22 atoms, spin-polarised): 80 s (180 k-points) and 2.4 min (390 k-points) on 16 vCPUs (AMD EPYC).", "r²SCAN single point (22 atoms, 216 k-points, spin-polarised): 2.3 min on 16 vCPUs (AMD EPYC).", "Together these used 96 vCPU-minutes."]}}